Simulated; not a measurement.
{"formula": "La2RhAgBi4", "space_group": "P-4m2", "property": "Bader charges", "method": {"name": "r²SCAN+rVV10, with Bader's analysis of the density", "program": "our DFT code", "known_error": "In our tests on over 100 crystals, our DFT code's and VASP's mean charges of an element differed by 0.01 e in the median, and by about 0.3 e at most, in perchlorates, where our DFT code's match a calculation with all the electrons."}, "notes": ["Sites are numbered by element in the order of the structure's list, and are given only where an element's atoms differ by 0.05 e or more.", "A Bader charge is not an oxidation state: in a salt it's usually smaller, and in an alloy it also counts how the atoms share the space.", "Our own script averages the atoms' charges, and gives any maximum of the density on a bond between two like atoms of a non-metal or metalloid to those atoms.", "Electrons between the atoms, as in an electride, count as an atom's unless the density has a maximum there.", "The values leave out spin–orbit coupling."], "values": {"mean_charges_e": {"La": 1.48, "Rh": -0.77, "Ag": -0.29, "Bi": -0.47}, "charges_of_unlike_sites_e": {"Bi1": -0.58, "Bi2": -0.53, "Bi3": -0.39}, "mean_basin_volumes_Å3": {"La": 23.3, "Rh": 21.8, "Ag": 19.5, "Bi": 32.6}}, "structure": {"cell": {"a": 4.662, "c": 10.043}, "sites": [["La", "2g", 0, 0.5, 0.2393], ["Rh", "1a", 0, 0, 0], ["Ag", "1b", 0.5, 0.5, 0], ["Bi", "1c", 0.5, 0.5, 0.5], ["Bi", "1d", 0, 0, 0.5], ["Bi", "2g", 0, 0.5, 0.8433]], "relaxed_in": "r²SCAN+rVV10", "starting_structure": "a calculated one from the Open Quantum Materials Database"}, "ground_state": {"method": "r²SCAN+rVV10", "program": "our DFT code", "energy_above_hull_meV_per_atom": 85, "magnetic_order": "none"}, "run_times": {"this_property": ["Our DFT code, r²SCAN+rVV10 single point with Bader charges (8 atoms, 432 k-points): 46 s on 4 vCPUs (AMD EPYC)."]}}